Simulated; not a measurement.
{"formula": "Co2Zn", "space_group": "I4/mmm", "property": "band gap", "method": {"name": "HSE06, without phonons or spin–orbit coupling", "program": "dft", "known_error": "In our tests HSE06 closed several narrow gaps, of up to 0.3 eV, and an optical one of 0.75 eV. A zero can also be false where the real crystal has a lower symmetry."}, "notes": ["The remaining notes are on the crystal's structure and ground state.", "r²SCAN puts the magnetic metals Cr, Fe and Co too low in energy beside many of their compounds, so one that has been made can seem unstable, most of all where that element is among its competing phases.", "r²SCAN can give a metal moments that are too large, or that the real one lacks, and can choose the wrong order."], "caution": "The crystal's structure or ground state is in some doubt; see the notes after the results.", "values": {"band_gap_eV": 0.0}, "structure": {"cell": {"a": 2.588, "c": 10.355}, "sites": [["Co", "4e", 0, 0, 0.3253], ["Zn", "2a", 0, 0, 0]], "relaxed_in": "r²SCAN", "starting_structure": "a calculated one from the Alexandria database"}, "ground_state": {"method": "r²SCAN", "program": "dft", "energy_above_hull_meV_per_atom": 50, "band_gap_eV": 0.0, "magnetic_order": "ferromagnetic"}, "notes_on_the_results": {"notes": ["Neither spin has a gap at the Fermi level in HSE06.", "The remaining notes are on the crystal's structure and ground state.", "Learned potentials relaxed some other structures of this formula and put them higher, and DFT didn't calculate them, so one may still be lower."]}, "run_times": {"this_property": ["HSE06 single point with band energies (3 atoms, 512 k-points, bands at 8 k-points, spin-polarised): 20 s on 16 vCPUs (AMD EPYC).", "HSE06 single point (3 atoms, 512 k-points, spin-polarised): 14 s on 16 vCPUs (AMD EPYC).", "Together these used 9.1 vCPU-minutes."]}}